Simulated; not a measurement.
{"material": "amorphous Hf₀.₈Si₀.₂O₂ on InGaAs₂", "family": "amorphous insulators on silicon, germanium and other cubic channels", "design": {"channel": "InGaAs2", "host": "Hf", "guest": "Si", "share": 0.2, "nitrogen": 0}, "what": "one cell of amorphous Hf₀.₈Si₀.₂O₂", "formula": "Hf28O70Si7", "method": "Quenched from the melt with the learned potential PET-MAD, which also gave the vibrations, and relaxed with its cell in r²SCAN (our DFT code). The gap with vibrations is from one snapshot, so its difference from the gap at rest is noisy. A gap is at Γ. It passes over one filled level for every 20 anions, and up to as many empty ones that are spread over fewer than ten atoms. The optical permittivity is from r²SCAN in VASP.", "check_against_measurements": {"summary": "This method failed its check, against internal photoemission from one group on 12 channels and photoemission from seven groups on silicon. Between channels, a change in the insulator's conduction edge over the channel's valence edge was 0.68 eV off (root mean square), where 0.5 was allowed and predicting no change gives 0.70. A change of insulator was 0.69 eV off for electrons, against 0.64, and 0.87 for holes, against 0.92. Without silica, both were about twice as far off as predicting no change. Against internal photoemission, the conduction edges of insulators other than silica lay 0.5 eV too low on silicon, on average, and 0.5 eV too high on germanium. Barriers for holes were 0.7 eV too high on average, and Al₂O₃'s and HfO₂'s on silicon 0.9 to 2.3 eV too high. Nine of the alloy channels weren't compared, SiGe among them. The channel's gap, which the barrier for electrons subtracts, is unchecked, as are the density, the permittivity and the bonds.", "properties": {}}, "caveats": ["By our own rule, a cell is partly crystallised if its cations' strongest Bragg peak is over half a perfect crystal's. Glassy ones have 0.15 to 0.4 of it, and some lie between.", "The hybrid's gaps of these glasses can miss those of real films by about 2 eV either way. Silica's is 9.9 eV against a measured 8.9 (Afanas'ev and Stesmans, 2000)."], "quench_ps": 13.8, "partly_crystallised": false, "density_g_cm3": 7.888, "optical_permittivity_zz": 3.809, "gap_ev": {"r2scan": 4.532, "hse06": 5.609, "dielectric_dependent_pbe0": 6.488, "dielectric_dependent_pbe0_with_vibrations": 6.278}, "cations": {"Hf": {"anions_around": 6.536, "median_bond_angstrom": 2.117}, "Si": {"anions_around": 4.143, "median_bond_angstrom": 1.632}}, "largest_force_left_ev_angstrom": 0.047, "structure_from_learned_potential": {"lattice_angstrom": [[11.072, 0.0, 0.0], [0.0, 11.072, 0.0], [0.0, 0.0, 11.072]], "sites_fractional": [["O", 0.5026, 0.9572, 0.4632], ["Hf", 0.0994, 0.0844, 0.4327], ["Hf", 0.2607, 0.2903, 0.2811], ["O", 0.337, 0.6621, 0.3845], ["Hf", 0.5299, 0.3135, 0.4467], ["Hf", 0.5793, 0.8365, 0.583], ["O", 0.5855, 0.2743, 0.0799], ["O", 0.116, 0.3112, 0.6718], ["O", 0.7674, 0.1336, 0.9866], ["O", 0.1066, 0.0506, 0.6207], ["O", 0.1428, 0.2701, 0.439], ["O", 0.314, 0.0333, 0.7262], ["O", 0.7825, 0.8131, 0.0653], ["Si", 0.9627, 0.3204, 0.1285], ["O", 0.4949, 0.2465, 0.6205], ["Si", 0.108, 0.7002, 0.7456], ["Hf", 0.9987, 0.6438, 0.5147], ["Hf", 0.1753, 0.1737, 0.7668], ["Hf", 0.1662, 0.0796, 0.0925], ["Hf", 0.2427, 0.8941, 0.6288], ["O", 0.5566, 0.6728, 0.4924], ["O", 0.1087, 0.9004, 0.1414], ["O", 0.956, 0.8455, 0.5557], ["O", 0.7135, 0.833, 0.4661], ["O", 0.1883, 0.7085, 0.6172], ["Hf", 0.4709, 0.4058, 0.7096], ["Hf", 0.3884, 0.6265, 0.5481], ["O", 0.635, 0.6511, 0.9738], ["O", 0.5285, 0.0299, 0.1892], ["Si", 0.7027, 0.1174, 0.6411], ["O", 0.6939, 0.2056, 0.5209], ["O", 0.3453, 0.261, 0.7923], ["O", 0.7963, 0.0092, 0.2432], ["O", 0.9224, 0.1266, 0.4225], ["O", 0.9774, 0.0441, 0.0512], ["Hf", 0.9198, 0.8793, 0.1614], ["O", 0.6381, 0.2331, 0.3005], ["Hf", 0.8118, 0.613, 0.0604], ["Hf", 0.7715, 0.5804, 0.7282], ["O", 0.1126, 0.4994, 0.5175], ["O", 0.8532, 0.789, 0.3126], ["O", 0.9341, 0.2751, 0.9893], ["O", 0.5961, 0.0134, 0.6664], ["Hf", 0.4078, 0.2892, 0.9808], ["Hf", 0.4717, 0.1187, 0.761], ["O", 0.9308, 0.3524, 0.5169], ["O", 0.7378, 0.4411, 0.05], ["O", 0.4006, 0.7983, 0.6327], ["O", 0.297, 0.4391, 0.9433], ["Hf", 0.9514, 0.9547, 0.7103], ["O", 0.6748, 0.7553, 0.722], ["O", 0.2422, 0.9414, 0.454], ["O", 0.3222, 0.226, 0.1277], ["O", 0.0854, 0.256, 0.1782], ["O", 0.0948, 0.7082, 0.3751], ["Hf", 0.7101, 0.8144, 0.8936], ["O", 0.4055, 0.6463, 0.9093], ["Hf", 0.6809, 0.1252, 0.161], ["Hf", 0.6234, 0.4168, 0.1997], ["O", 0.294, 0.979, 0.0187], ["O", 0.9669, 0.6959, 0.1272], ["O", 0.6958, 0.5948, 0.2194], ["Hf", 0.4081, 0.0264, 0.3426], ["O", 0.9171, 0.5659, 0.358], ["O", 0.4349, 0.4499, 0.5262], ["O", 0.17, 0.1759, 0.9404], ["O", 0.8472, 0.2816, 0.2169], ["O", 0.5545, 0.8918, 0.935], ["O", 0.8164, 0.6115, 0.5521], ["O", 0.0258, 0.9425, 0.3408], ["Hf", 0.3539, 0.5803, 0.2302], ["Si", 0.5011, 0.6325, 0.0186], ["Hf", 0.741, 0.654, 0.3894], ["O", 0.8171, 0.0308, 0.6072], ["O", 0.21, 0.4638, 0.252], ["O", 0.2116, 0.6796, 0.178], ["O", 0.3365, 0.5327, 0.7209], ["O", 0.3924, 0.205, 0.3905], ["O", 0.4475, 0.409, 0.2911], ["O", 0.215, 0.0948, 0.2845], ["O", 0.6831, 0.4279, 0.3901], ["O", 0.3538, 0.8882, 0.2429], ["O", 0.6862, 0.1911, 0.765], ["Hf", 0.8164, 0.2817, 0.4033], ["Hf", 0.8542, 0.9394, 0.4243], ["Hf", 0.4432, 0.9123, 0.0719], ["Si", 0.9147, 0.1307, 0.952], ["O", 0.8441, 0.9196, 0.8408], ["O", 0.8021, 0.4203, 0.8031], ["O", 0.1728, 0.6345, 0.8574], ["O", 0.9751, 0.1151, 0.8164], ["O", 0.1052, 0.8496, 0.7647], ["O", 0.8329, 0.6577, 0.8868], ["Hf", 0.1875, 0.8348, 0.2869], ["Hf", 0.057, 0.5828, 0.2365], ["O", 0.5439, 0.3678, 0.8737], ["O", 0.9841, 0.6385, 0.705], ["Hf", 0.7149, 0.3164, 0.9124], ["O", 0.4828, 0.5062, 0.0954], ["Si", 0.2977, 0.5582, 0.8628], ["Si", 0.0753, 0.3617, 0.5412], ["O", 0.9671, 0.4668, 0.1224], ["O", 0.4756, 0.1263, 0.9338], ["O", 0.4537, 0.7258, 0.1223], ["O", 0.6064, 0.5145, 0.6909]]}, "structure_after_r2scan": {"lattice_angstrom": [[10.638, -0.061, 0.172], [-0.061, 10.813, 0.325], [0.172, 0.325, 11.568]], "sites_fractional": [["O", 0.5291, 0.9875, 0.4696], ["Hf", 0.1046, 0.0809, 0.4461], ["Hf", 0.2688, 0.2968, 0.282], ["O", 0.33, 0.6705, 0.3886], ["Hf", 0.5358, 0.3166, 0.4464], ["Hf", 0.6038, 0.8482, 0.5687], ["O", 0.5846, 0.2774, 0.0853], ["O", 0.1579, 0.2956, 0.6788], ["O", 0.7722, 0.1468, 0.9827], ["O", 0.1128, 0.0532, 0.6246], ["O", 0.166, 0.2661, 0.4472], ["O", 0.3116, 0.004, 0.7569], ["O", 0.7653, 0.8144, 0.0427], ["Si", 0.9722, 0.3262, 0.121], ["O", 0.5159, 0.2219, 0.6065], ["Si", 0.0934, 0.6892, 0.7186], ["Hf", 0.9944, 0.5613, 0.493], ["Hf", 0.1883, 0.1525, 0.7857], ["Hf", 0.163, 0.0805, 0.1178], ["Hf", 0.2503, 0.891, 0.6343], ["O", 0.5566, 0.6648, 0.491], ["O", 0.0825, 0.9178, 0.2047], ["O", 0.8176, 0.9188, 0.5704], ["O", 0.689, 0.8311, 0.4117], ["O", 0.2027, 0.7058, 0.6126], ["Hf", 0.485, 0.3751, 0.7102], ["Hf", 0.3787, 0.6172, 0.5523], ["O", 0.6216, 0.649, 0.9573], ["O", 0.5413, 0.0297, 0.1978], ["Si", 0.6716, 0.1646, 0.6444], ["O", 0.7106, 0.244, 0.5143], ["O", 0.37, 0.228, 0.8002], ["O", 0.8076, 0.0075, 0.2313], ["O", 0.9263, 0.1312, 0.4101], ["O", 0.9838, 0.0368, 0.0453], ["Hf", 0.9057, 0.8731, 0.1399], ["O", 0.6451, 0.2422, 0.3013], ["Hf", 0.8104, 0.6171, 0.0374], ["Hf", 0.7791, 0.5785, 0.7164], ["O", 0.1706, 0.4898, 0.5293], ["O", 0.8671, 0.7756, 0.2971], ["O", 0.963, 0.2763, 0.9922], ["O", 0.6107, 0.0154, 0.6782], ["Hf", 0.3791, 0.2786, 0.9779], ["Hf", 0.4854, 0.0631, 0.8096], ["O", 0.9668, 0.3646, 0.5316], ["O", 0.7352, 0.4455, 0.0466], ["O", 0.4175, 0.8006, 0.6231], ["O", 0.2676, 0.4252, 0.935], ["Hf", 0.9203, 0.9954, 0.695], ["O", 0.6737, 0.7427, 0.7127], ["O", 0.2666, 0.9451, 0.4648], ["O", 0.3282, 0.2205, 0.1411], ["O", 0.091, 0.2614, 0.1838], ["O", 0.0755, 0.6742, 0.3753], ["Hf", 0.6997, 0.8141, 0.871], ["O", 0.3753, 0.6464, 0.9162], ["Hf", 0.69, 0.143, 0.1665], ["Hf", 0.6163, 0.4244, 0.1943], ["O", 0.2746, 0.9613, 0.0458], ["O", 0.9675, 0.7021, 0.1015], ["O", 0.6937, 0.6023, 0.2044], ["Hf", 0.4202, 0.0267, 0.3482], ["O", 0.9333, 0.4839, 0.3408], ["O", 0.4331, 0.4373, 0.5379], ["O", 0.2026, 0.1752, 0.9564], ["O", 0.8495, 0.2826, 0.2064], ["O", 0.532, 0.9002, 0.9073], ["O", 0.812, 0.6061, 0.5224], ["O", 0.0363, 0.9076, 0.429], ["Hf", 0.3549, 0.5996, 0.2353], ["Si", 0.4829, 0.6348, 0.0104], ["Hf", 0.7135, 0.6483, 0.3787], ["O", 0.8209, 0.1416, 0.6702], ["O", 0.2093, 0.4733, 0.2406], ["O", 0.2072, 0.7015, 0.1896], ["O", 0.3556, 0.5236, 0.728], ["O", 0.4012, 0.2057, 0.3848], ["O", 0.4411, 0.4229, 0.2982], ["O", 0.2126, 0.0954, 0.2978], ["O", 0.6817, 0.4438, 0.3756], ["O", 0.355, 0.8903, 0.2527], ["O", 0.6271, 0.2168, 0.7782], ["Hf", 0.8399, 0.3093, 0.3908], ["Hf", 0.8508, 0.9321, 0.396], ["Hf", 0.4443, 0.9304, 0.0777], ["Si", 0.9257, 0.1385, 0.9532], ["O", 0.8316, 0.9353, 0.8335], ["O", 0.8067, 0.426, 0.8184], ["O", 0.1539, 0.6187, 0.8291], ["O", 0.9979, 0.1179, 0.8295], ["O", 0.0734, 0.8378, 0.7283], ["O", 0.8353, 0.6658, 0.8682], ["Hf", 0.1872, 0.8262, 0.3251], ["Hf", 0.0529, 0.587, 0.2189], ["O", 0.5195, 0.3889, 0.8885], ["O", 0.9776, 0.6131, 0.6686], ["Hf", 0.694, 0.3258, 0.9187], ["O", 0.4661, 0.5108, 0.0986], ["Si", 0.2862, 0.5484, 0.8535], ["Si", 0.1201, 0.3495, 0.5543], ["O", 0.9749, 0.475, 0.1032], ["O", 0.4737, 0.1064, 0.9741], ["O", 0.452, 0.7361, 0.1077], ["O", 0.63, 0.48, 0.6745]]}, "run_times": ["r²SCAN and HSE06 on the channel's crystal in our DFT code (8 atoms): 279 s on 16 vCPUs (AMD EPYC).", "melt, quench and vibrations of the glass with PET-MAD, 6 runs (105 atoms): 2,193 to 2,435 s each on 4 vCPUs (AMD EPYC).", "r²SCAN relaxation of the glass in our DFT code, 6 runs (105 atoms): 224 to 977 s each on 16 vCPUs (AMD EPYC, Intel Xeon).", "levels of the glass in our DFT code, once with HSE06 and twice with dielectric-dependent PBE0, 6 runs (105 atoms): 405 to 776 s each on 16 vCPUs (AMD EPYC, Intel Xeon).", "melt and quench of the insulator on the channel with PET-MAD, 10 runs (235 atoms): 498 to 1,116 s each on 16 vCPUs (AMD EPYC, Intel Xeon).", "r²SCAN relaxation of the stack in our DFT code, 10 runs (235 atoms): 388 to 716 s each on 16 vCPUs (Intel Xeon)."]}